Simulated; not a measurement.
{"formula": "Bi2MoO6", "space_group": "Pca2_1", "property": "lattice thermal conductivity", "of": {"temperature_K": 300}, "method": {"name": "the phonons' Boltzmann equation with three-phonon, four-phonon and isotope scattering, and wave-like tunnelling between branches, on forces from r²SCAN", "program": "The DFT code, phono3py 4.13 and FourPhonon 1.3, with our own scripts for the force constants", "known_error": "In our test of r²SCAN near 300 K on 7 crystals with such strongly damped phonons, it was typically a factor of 1.4 from the measured value, and mostly too low."}, "notes": ["The conductivity is a mean over directions, for the perfect lattice as it is at 0 K, whether or not that survives to this temperature.", "The force constants were fitted to the forces in 70 randomly displaced supercells, with Born charges found by perturbation theory with r²SCAN.", "The strongest bonds set the cubic forces' share, which says little of a loosely held atom.", "The carriers' medians are weighted by the heat that each mode carries, and that of the free path needn't be the product of the other two. These medians follow whichever modes still carry the heat, so more scattering can raise them.", "Branches are counted from the lowest at each wavevector.", "The phonons' mesh has 147 wavevectors, and a listed mode's share of the heat is that of all its equivalent wavevectors together. The modes nearest Γ also stand for the longer waves that the mesh misses, so their shares, and those of the lowest frequencies, depend on the mesh.", "Tunnelling between branches is in the conductivity, and is left out of the shares of the heat and of the medians.", "The grains' walls are taken to scatter every phonon. The values by axis within one grain have the bulk crystal's tunnelling.", "An element's sites are numbered in the order in which the structure lists them.", "Wavevectors q are in the reciprocal axes of the conventional cell.", "The vibrations are calculated without spin–orbit coupling, which can shift them with such heavy atoms."], "caution": "Some of these results are doubtful; see the notes after them.", "values": {"conductivity_W_per_m_K": 1.7, "conductivity_by_axis_W_per_m_K": {"a": 1.8, "b": 1.1, "c": 2.1}, "isotopically_pure_conductivity_W_per_m_K": 1.7, "conductivity_in_100_nm_grains_W_per_m_K": 1.5, "conductivity_by_axis_within_one_100_nm_grain_W_per_m_K": {"a": 1.6, "b": 0.98, "c": 1.9}, "frequency_below_which_heat_is_carried_in_100_nm_grains_cm-1": {"50%": 81, "90%": 496}, "percent_of_heat_by_the_lowest_three_branches_in_100_nm_grains": 36, "lattice_thermal_diffusivity_mm2_per_s": 0.7, "isochoric_heat_capacity_MJ_per_m3_K": 2.36, "heat_carriers": {"median_free_path_nm": 3.8, "median_speed_km_per_s": 2.0, "median_lifetime_ps": 3.1, "percent_of_heat_capacity_that_carries_half_the_heat": 2.0}, "frequency_below_which_heat_is_carried_cm-1": {"50%": 48, "90%": 459}, "percent_of_heat_by_frequency_cm-1": {"0 to 100": 60, "100 to 200": 13, "200 to 300": 9, "300 to 400": 6, "400 to 500": 4, "500 to 600": 2, "600 to 700": 1, "700 to 800": 3, "over 800": 3}, "percent_of_heat_by_branch": {"1": 17, "2": 14, "3": 12, "4": 4, "5": 5, "6": 1, "7 to 108": 47}, "modes_that_carry_the_most_heat": [{"branch": 3, "at": "q = (0, 1/3, 0)", "equivalent_wavevectors": 2, "frequency_cm-1": 24, "speed_km_per_s": 3.2, "lifetime_ps": 20, "percent_of_heat": 3.3}, {"branch": 3, "at": "q = (0, 0, 1/7)", "equivalent_wavevectors": 2, "frequency_cm-1": 35, "speed_km_per_s": 3.9, "lifetime_ps": 9.6, "percent_of_heat": 3.0}, {"branch": 1, "at": "q = (0, 1/3, 1/7)", "equivalent_wavevectors": 4, "frequency_cm-1": 23, "speed_km_per_s": 2.1, "lifetime_ps": 20, "percent_of_heat": 3.0}, {"branch": 1, "at": "q = (1/7, 1/3, 1/7)", "equivalent_wavevectors": 8, "frequency_cm-1": 29, "speed_km_per_s": 2.2, "lifetime_ps": 9.2, "percent_of_heat": 2.7}, {"branch": 2, "at": "q = (1/7, 0, 1/7)", "equivalent_wavevectors": 4, "frequency_cm-1": 30, "speed_km_per_s": 2.1, "lifetime_ps": 17, "percent_of_heat": 2.5}, {"branch": 1, "at": "q = (1/7, 0, 0)", "equivalent_wavevectors": 2, "frequency_cm-1": 20, "speed_km_per_s": 2.4, "lifetime_ps": 20, "percent_of_heat": 2.4}, {"branch": 2, "at": "q = (1/7, 0, 0)", "equivalent_wavevectors": 2, "frequency_cm-1": 23, "speed_km_per_s": 2.5, "lifetime_ps": 16, "percent_of_heat": 2.1}, {"branch": 2, "at": "q = (0, 1/3, 0)", "equivalent_wavevectors": 2, "frequency_cm-1": 19, "speed_km_per_s": 2.5, "lifetime_ps": 21, "percent_of_heat": 2.1}], "heat_capacity_weighted_anharmonic_linewidth_percent_of_frequency": 4.5, "cubic_forces_at_classical_thermal_displacements_percent_of_harmonic": 14, "four_phonon_percent_of_heat_carrying_phonons_scattering": 11, "tunnelling_percent_of_conductivity": 34}, "structure": {"cell": {"a": 5.54, "b": 16.318, "c": 5.551}, "sites": [["Bi", "4a", 0.0256, 0.0772, 0.0126], ["Bi", "4a", 0.0234, 0.5771, 0.5], ["Mo", "4a", 0.0073, 0.7496, 0.9806], ["O", "4a", 0.0723, 0.6431, 0.8836], ["O", "4a", 0.0816, 0.1445, 0.4004], ["O", "4a", 0.1973, 0.272, 0.7145], ["O", "4a", 0.2228, 0.7713, 0.6375], ["O", "4a", 0.2352, -0.0003, 0.7257], ["O", "4a", 0.2356, 0.4997, 0.211]], "relaxed_in": "r²SCAN", "starting_structure": "a measured one from the Crystallography Open Database"}, "ground_state": {"method": "r²SCAN", "program": "dft", "energy_above_hull_meV_per_atom": 0, "magnetic_order": "none"}, "notes_on_the_results": {"notes": ["The conductivity would be 8% higher without four-phonon scattering, and unchanged in the relaxation-time approximation.", "Our own correction for the longest sound waves, which phono3py's mesh samples poorly, gives 9% of the conductivity.", "Tunnelling isn't calculated again for the mean values without four-phonon scattering, with one isotope of each element and in grains, but is held at 0.57 W/(m K).", "By the fitted force constants, the lowest optical mode at Γ is 37 cm⁻¹, moving the atoms mostly along c, with 91% of its kinetic energy on Bi (47% on Bi1 and 44% on Bi2); and the lowest mode of the waves that double the cell, at q = (0, 1/2, 0), is 24 cm⁻¹, moving the atoms mostly along c, with 74% of its kinetic energy on Bi (73% on Bi2), 14% on O and 12% on Mo. Under 40 cm⁻¹ the fit can be off by tens of cm⁻¹, and can hide a weak instability.", "At 300 K its phonons are strongly damped. Heat then also shifts their frequencies, which is left out, and can change the value by a third or more.", "A separate calculation of its harmonic spectrum, by frozen waves, found no imaginary mode at its own wavevectors.", "The remaining notes are on the crystal's structure and ground state.", "Only estimates put some other structures of this formula higher, so one may still be lower. They rest partly on a stored DFT result in the DFT code's r²SCAN+rVV10, shifted by a fit to the scale of the DFT code's r²SCAN, and partly on a structure that a learned potential relaxed, and DFT didn't.", "Without spin–orbit coupling, a wide gap in r²SCAN of an oxide of Bi is typically within about 10% of the measured edge of absorption."]}, "run_times": {"this_property": ["Drawing of randomly displaced supercells: 5 s on 4 vCPUs (AMD EPYC).", "r²SCAN single point, 74 runs: from 13 s (108 atoms, 2 k-points) to 62 s (180 atoms, 3 k-points) on 16 vCPUs, summing to 35 min.", "r²SCAN DFPT permittivity and Born charges with their ground state (36 atoms, 32 k-points, further k-points of its own for the field's response): 62 s on 16 vCPUs (AMD EPYC).", "phono3py and FourPhonon, phonon Boltzmann transport with three-phonon scattering and randomly sampled four-phonon processes, after a fit of force constants to given forces (36 atoms, 147 three-phonon q-points): 13 min on 16 vCPUs (Intel Xeon).", "Together these used 13 vCPU-hours."]}}